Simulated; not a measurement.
{"formula": "Ca2Ni3O8", "space_group": "C2/m", "property": "relaxed structure and formation energy", "method": {"name": "r²SCAN+U (U = 2.4 eV on Ni)", "program": "dft", "known_error": "On oxides and halides with a U in our tests, it missed measured formation enthalpies by 0.03 eV per atom and volumes by 1% on average. Its competing phases and elements may have used any of our builds. Put on one zero, their energies agreed within 0.13 meV per atom in nine of ten, but about one magnetic run in fifty ended in another state."}, "notes": ["A learned potential took the relaxation's first steps, and DFT finished it. No distortion of lower symmetry was looked for, except any that an order of spins or orbitals brings, so the crystal may be unstable against one.", "The hull is built from a list of measured and predicted phases of these elements, in the same method. Most of those were relaxed by a learned potential and then loosely by DFT, which in a few left the potential's cell as it was.", "The energies of the metals with a U, and of O₂, F₂ and Cl₂, each have a shift that is fitted to measured formation enthalpies.", "A label such as Ni1 counts that element's sites, in the structure's order.", "The formation energy is relative to fcc Ca, Ni's fitted energy and O₂'s fitted energy.", "The relaxed crystal is itself among the listed phases, one from the Materials Project.", "In a compound of low-spin Fe, Co or Ni without moments, the gap in r²SCAN+U can be too wide as well as too narrow."], "structure": {"cell": {"a": 10.895, "b": 5.728, "c": 4.875, "beta": 109.3}, "sites": [["Ca", "4i", 0.2767, 0, 0.8336], ["Ni", "2a", 0, 0, 0], ["Ni", "4h", 0, 0.2528, 0.5], ["O", "4i", 0.0944, 0, 0.3994], ["O", "4i", 0.3989, 0, 0.5386], ["O", "8j", 0.0987, 0.2231, 0.8891]], "relaxed_in": "r²SCAN+U (U = 2.4 eV on Ni)", "before_relaxation": {"source": "a calculated one from the Materials Project", "space_group": "C2/m", "cell": {"a": 10.947, "b": 5.825, "c": 4.932, "beta": 109.46}, "sites": [["Ca", "4i", 0.2783, 0, 0.8374], ["Ni", "2a", 0, 0, 0], ["Ni", "4h", 0, 0.2526, 0.5], ["O", "4i", 0.0938, 0, 0.4], ["O", "4i", 0.3993, 0, 0.5381], ["O", "8j", 0.0995, 0.2209, 0.8883]]}}, "values": {"formation_energy_eV_per_atom": -1.59, "energy_above_hull_meV_per_atom": 29, "band_gap_eV": 1.15, "gap_is_direct": false, "least_direct_gap_eV": 1.44, "density_g_per_cm3": 4.44, "volume_Å3_per_atom": 11.04, "magnetic_order": "none", "dimensions_of_bonding": 3, "is_polar": false, "nearest_neighbours_Å": {"Ni–O": 1.84, "Ca–O": 2.23}, "neighbours": {"Ca": "6 O at 2.23 to 2.41 Å [CaO₆ trigonal prism; 1 more O at 3.25 Å]", "Ni1": "6 O (4 at 1.86 and 2 at 1.88 Å) [NiO₆ octahedron, angles 83 to 97°]", "Ni2": "6 O (2 at 1.84, 2 at 1.85 and 2 at 1.93 Å) [NiO₆ octahedron, angles 79 to 99°]", "O1": "3 Ni (1 at 1.88 and 2 at 1.93 Å) and 1 Ca at 2.38 Å", "O2": "2 Ni at 1.84 Å (101° apart) and 1 Ca at 2.26 Å", "O3": "2 Ni at 1.85 and 1.86 Å (99° apart) and 2 Ca at 2.23 and 2.41 Å"}, "shortest_distances_of_other_pairs_Å": {"Ni–Ni": 2.83, "Ca–Ni": 3.25, "Ca–Ca": 3.44}, "lowest_mixture_of_other_formulas": [{"formula": "Ni7O8", "space_group": "Fm-3m", "share_of_atoms": 0.494, "formation_energy_eV_per_atom": -1.166, "structure_is_from": "our own calculations"}, {"formula": "CaO2", "space_group": "C2/c", "share_of_atoms": 0.462, "formation_energy_eV_per_atom": -2.259, "structure_is_from": "OQMD"}, {"formula": "O2", "share_of_atoms": 0.044}], "energy_above_that_mixture_meV_per_atom": 29}, "notes_on_the_results": {"notes": ["Through its 6 O, Ca shares edges with 2 Ca and 3 Ni, and corners with 7 Ni. Through its 6 O, Ni1 shares edges with 2 Ca and 4 Ni, and corners with 6 Ca. Through its 6 O, Ni2 shares edges with 2 Ca and 4 Ni, and corners with 4 Ca.", "Learned potentials relaxed some other structures of this formula and put them higher, and DFT didn't calculate them, so one may still be lower. The nearest are in space groups R-3m and P6_3mc, and are estimated to lie about 30 and 135 meV per atom higher.", "No moments survive from a start with parallel spins.", "Occupations of the d shells' natural orbitals, out of 1 for each spin, with U = 2.4 eV on Ni: Ni1, 1.00, 0.99 × 2, 0.55, 0.51 in both spins; Ni2, 1.00 × 2, 0.99, 0.53, 0.52 in both spins.", "The band gap is indirect, from the zone-boundary point k = (1, 0, −0.5) to a point near k = (0, 0.44, 0.5). The least direct gap lies at a point near k = (0.03, 0.47, −0.29). Here k is in the reciprocal axes of the conventional cell."]}, "run_times": {"relaxation_and_ground_state": ["r²SCAN+U single point, 3 runs (13 atoms): from 19 s (72 k-points, spin-polarised) to 20 s (300 k-points) on 4 vCPUs (AMD EPYC), summing to 58 s.", "r²SCAN+U relaxation (13 atoms, 72 k-points, 5 steps): 13 s on 4 vCPUs (AMD EPYC).", "r²SCAN+U single point with band energies, 3 runs (13 atoms, 300 k-points): from 7 s (bands at 15 k-points) to 17 s (bands at 116 k-points) on 16 vCPUs (AMD EPYC), summing to 34 s.", "Together these used 14 vCPU-minutes."]}}